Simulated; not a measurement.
{"formula": "MgAg2Au2", "space_group": "C2/m", "property": "optical response and colour of a metal", "method": {"name": "r²SCAN", "program": "dft", "known_error": "In our tests on 21 metals, its reflectance near 633 nm missed the measured one by 4 percentage points in the median, but by 19 to 28 in copper, TiN and AuAl₂, and in an earlier test by 38 in VN."}, "notes": ["The spectrum is that of independent particles, without local fields or spin–orbit coupling. The free electrons' damping isn't calculated, but taken as 0.1 eV. The transitions between bands are smeared by 0.1 eV, and their lifetimes, which would smooth peaks and dips, are left out.", "A reflectance is a flat surface's at normal incidence, and the colour is that of its mirror reflection in daylight. They and ε are means over polarisations. The film is free-standing and has that mean ε, and the sunlight is AM1.5G. The sphere is far smaller than the wavelength, and a value for a range is a mean over photon energy.", "r²SCAN puts the filled d bands of Ag and Au too high, so any transitions from them begin too low, in a true metal by some tenths of an eV.", "The lowest plasmon is taken as the first energy at which ε₁ rises through zero with an ε₂ under 2, or under 5 if that zero is sharp."], "structure": {"cell": {"a": 9.067, "b": 4.103, "c": 6.443, "beta": 133.6}, "sites": [["Mg", "2a", 0, 0, 0], ["Ag", "4i", 0.1978, 0, 0.5966], ["Au", "4i", 0.4013, 0, 0.1953]], "relaxed_in": "r²SCAN", "starting_structure": "a calculated one from the Alexandria database"}, "values": {"unscreened_plasma_energy_of_free_electrons_eV": 8.12, "least_unscreened_plasma_energy_over_polarisations_eV": 7.74, "polarisation_of_plasmon_and_onset": "in the direction in which the crystal conducts best", "lowest_plasmon_eV": null, "interband_onset_eV": null, "reflectance_percent": {"450 nm": 60, "550 nm": 79, "633 nm": 86, "650 nm": 87}, "permittivity_at_633_nm": {"ε1": -17, "ε2": 5.8}, "interband_ε2": {"0.5 eV": 32, "0.75 eV": 26, "1 eV": 29, "1.25 eV": 15, "1.5 eV": 11, "2 eV": 4.7, "3 eV": 4.9, "5 eV": 3.9}, "plasmonic_quality_−ε1/ε2_at_633_nm": 2.9, "colour_CIELAB": {"L*": 91, "a*": 0, "b*": 15, "C*": 15}, "sunlight_absorbed_by_an_opaque_piece_percent": 19, "daylight_through_a_10_nm_film_percent": 46, "width_of_hyperbolic_range_eV": 0.0, "absorption_of_a_small_sphere_in_water_um2_per_um3": {"400 to 700 nm": 31, "700 to 1350 nm": 1.7}, "mean_interband_ε2_from_800_to_2500_nm": 22}, "ground_state": {"method": "r²SCAN", "program": "dft", "energy_above_hull_meV_per_atom": 24, "magnetic_order": "none"}, "notes_on_the_results": {"notes": ["The free electrons' plasma energy is 8.12 eV (8.7 at 58° from c, 7.9 along b and 7.7 at 14° from a). The plasmon is given for light polarised in the direction in which the crystal conducts best. That polarisation's ε₁ first rises through zero at 7.14 eV, but with an ε₂ of 2.5 that is too damped to count as a plasmon. With such a loss a zero counts only if its width is under a fifth of its energy, and this one's width is more than that energy. That polarisation has no plasmon up to 23 eV.", "Up to 8 eV, the mean ε₂ of the transitions between bands has a local peak of 6.0 at 3.5 eV. For light polarised in the direction in which the crystal conducts best, the ε₂ of the transitions between bands is already over 1 at 0.3 eV, the lowest energy that is looked at, so no onset is given.", "At 633 nm, depending on the polarisation, the reflectance runs from 82 to 90%, a contrast of 8 points.", "The absorption of a small sphere of it in water has no strong, clear peak between 0.5 and 5 eV, but rises to 107 μm² per μm³ by 5 eV. The sphere's plasmon needs ε₁ near −3.5 and a small ε₂.", "From 6.71 eV to 7.74 eV, ε₁ is negative for one polarisation and positive for another. But to count as hyperbolic it has to be larger in size than ε₂ in both, and no such range is 0.05 eV wide. Within that stretch it comes nearest at 6.97 eV, where ε is −0.07 + 2.6i nearly perpendicular to the ab plane and 0.07 + 2.8i along b."]}, "run_times": {"this_property": ["r²SCAN single point with independent-particle optics (5 atoms, 768 k-points, 384-point k-mesh for the optics, 72 bands, k·p interpolation between the k-points): 83 s on 4 vCPUs (AMD EPYC)."]}}